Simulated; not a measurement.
{"material": "amorphous SiO₂/largely crystalline HfO₂ with an oxide layer of 75% Gd and 25% In", "family": "dipole layers between amorphous silica and largely crystalline hafnia", "design": {"dopant": "Gd", "codopant": "In", "share": 25}, "added_cations_1e14_per_cm2": {"Gd": 5.44, "In": 1.81}, "method": "Learned potentials made this structure. NEP89 quenched the two films, and PET-MAD relaxed them, and then, with every mass set to 25 u, melted the middle of the stack at 5000 K, held it at 3200 K for 4.5 ps, cooled it to 1400 K in 9 ps and then to 100 K, and relaxed it. r²SCAN in VASP at 420 eV (PAW, Γ point, dipole correction) then relaxed it for up to 12 steps, towards 0.12 eV/Å. Atoms tagged 0 stayed where the potentials put them, and those tagged 2 moved as one body. A threshold shift is the vacuum step of a blank, which is the same stack with a layer of HfO₂, less this stack's. The learned potential is poor for open 4f shells, so it melted Y in place of Gd, and only the DFT relaxation tells the two apart. There Gd is trivalent, with its 4f electrons held in the core, so their levels are left out of the gap. Our DFT code has no PAW file of Eu, Gd or Yb with 4f in the core, so VASP calculated these cells. The undoped ones are our DFT code's.", "check_against_measurements": "This method missed its check: for six elements, differences between mean shifts were 0.32 V off, where 0.25 was allowed and predicting no change gives 0.44. That supports a large change's direction, and not its size. The other quantities are unchecked. Measured with Gd alone, in other stacks: about −0.35 V from a cap of unknown dose, though +0.11 V without the gate's silicon overlayer (Caraveo-Frescas et al., Applied Physics Letters, 2012). No measured shift was compared for In.", "limits": "There is no silicon channel, gate metal or fixed charge, and the layer was put at the interface by hand. The potentials have no explicit long-range electrostatics. PET-MAD's energies favour large dipoles more than r²SCAN's do, so it probably exaggerates differences between layers. The slab's free faces can set its gap. The melt's height is fixed by an assumed volume for each oxide, which the added thickness mostly repeats.", "note": "This is one small glass. Its step scatters from glass to glass by 0.6 to 1.2 V, depending on the layer, so only the mean of many is a prediction. A state's shares are of its weight inside VASP's PAW spheres, and another division would give other shares.", "zero_of_the_shifts": "The blank only adds HfO₂ to HfO₂, which should shift nothing, yet its vacuum step lies 0.26 ± 0.05 V from that of the stack with no layer, for an unknown cause. So the zero of these shifts is unsure by about that much, and those from the blank were mostly more negative than the measured ones.", "threshold_shift_of_all_cells_V": {"mean": -0.324, "standard_error": 0.075, "cells": 127, "mean_from_the_stack_with_no_layer": -0.064}, "r2SCAN": {"vacuum_step_hafnia_less_silica_eV": -0.395, "slab_gap_eV": 3.156, "highest_filled_state_shares": {"O": 0.94, "Si": 0.0, "Hf": 0.06, "In": 0.0, "Gd": 0.0}, "lowest_empty_state_shares": {"O": 0.41, "Si": 0.02, "Hf": 0.07, "In": 0.37, "Gd": 0.15}, "threshold_shift_V": -1.265, "largest_force_left_eV_per_angstrom": 0.081, "dopants": {"Gd": {"effective_coordination_number": 5.45, "oxygen_bond_angstrom": 2.308, "share_of_its_oxygens_on_Si": 0.33, "share_of_its_oxygens_on_Hf": 0.59}, "In": {"effective_coordination_number": 3.97, "oxygen_bond_angstrom": 2.084, "share_of_its_oxygens_on_Si": 0.38, "share_of_its_oxygens_on_Hf": 0.38}}, "Si_O_Si_bridges": 44, "oxygens_on_one_Si": 8, "O_O_bonds": 0}, "structure_from_the_learned_potentials": {"cell_angstrom": [10.5, 10.5, 29.0], "elements": "O O O O O O Si O O O O Si O Si O O O O O O Si Si O O O Si O O Si Si O O Si O O O Si Si O O O Si O Si O Si O O O O O Si Si Si O O Si Si O Si O Si O Si O O O Si O O O Si O Hf Hf O O Hf O Hf Hf O O Hf O O Hf O O O O O Hf Hf Hf O O O O O O Hf O Hf O O O Hf O Hf O Hf Hf Hf O O Hf O O O O O O Hf O O O O O O O O Hf O O O Hf Hf O O Hf Hf O O O O In O O O O Gd O O Gd Gd O In Gd Gd Gd O O O", "tags": "01110010100100101010101110010100001011001011010001100111001001001101110112221122112222222111111122212222122211122111112121111222112112212122211111111111111111111111", "positions_angstrom": [[5.513, 0.102, 5.617], [9.79, 0.635, 9.954], [9.993, 6.323, 12.261], [6.133, 6.879, 10.405], [1.048, 9.253, 6.38], [4.401, 6.578, 8.505], [4.356, 3.412, 9.752], [0.268, 1.223, 5.576], [5.709, 0.579, 12.499], [9.171, 1.807, 7.562], [7.974, 6.078, 5.448], [4.654, 1.339, 13.523], [6.774, 4.021, 6.426], [9.333, 6.546, 8.189], [8.623, 0.082, 12.28], [2.059, 8.61, 8.694], [9.913, 8.707, 10.96], [5.366, 3.629, 8.508], [9.207, 6.534, 9.802], [2.837, 3.448, 9.067], [5.147, 7.662, 9.408], [8.251, 4.642, 6.226], [4.333, 4.461, 11.032], [7.838, 7.528, 12.099], [3.671, 9.538, 17.649], [6.03, 10.327, 8.631], [4.247, 4.987, 6.463], [6.538, 0.163, 10.104], [10.263, 1.562, 8.714], [2.574, 8.784, 10.268], [8.074, 7.434, 7.635], [4.642, 2.486, 6.208], [9.298, 1.867, 5.942], [9.106, 3.44, 5.504], [0.668, 0.212, 12.256], [2.879, 0.58, 6.116], [6.167, 1.387, 11.106], [0.552, 5.078, 12.479], [4.71, 0.629, 8.09], [7.489, 8.835, 5.521], [7.264, 3.244, 14.464], [4.408, 0.924, 6.5], [3.144, 0.776, 13.085], [2.158, 0.82, 11.781], [7.22, 0.104, 7.577], [4.85, 4.437, 12.593], [5.75, 8.758, 8.394], [9.016, 5.047, 7.615], [2.831, 7.26, 6.56], [1.965, 2.334, 11.319], [2.495, 10.401, 10.524], [1.318, 0.357, 6.496], [1.547, 7.996, 7.287], [1.586, 3.417, 10.164], [1.3, 4.768, 11.056], [10.322, 3.806, 13.111], [7.268, 7.373, 6.201], [4.265, 6.544, 6.883], [0.294, 3.713, 17.823], [5.257, 3.793, 6.895], [1.049, 0.831, 8.033], [6.312, 6.852, 12.016], [5.643, 7.14, 6.241], [7.098, 10.354, 5.965], [4.792, 2.027, 10.485], [4.164, 8.508, 10.327], [0.276, 7.023, 7.569], [9.824, 10.276, 11.305], [6.263, 5.298, 12.523], [0.252, 2.973, 9.376], [8.124, 0.929, 5.304], [9.227, 7.278, 11.221], [3.374, 6.974, 15.96], [0.319, 1.893, 23.266], [0.32, 7.148, 23.264], [5.572, 3.046, 23.687], [2.097, 9.781, 20.07], [4.001, 5.063, 15.825], [9.073, 8.297, 23.688], [9.07, 9.732, 22.16], [8.952, 3.42, 18.625], [5.614, 3.389, 16.432], [2.064, 8.295, 23.69], [7.319, 7.149, 23.269], [7.319, 0.643, 21.679], [3.819, 0.643, 21.677], [2.07, 4.482, 22.167], [5.57, 8.297, 23.696], [9.07, 5.855, 23.637], [1.794, 1.527, 18.889], [9.414, 1.66, 19.374], [7.71, 7.603, 18.274], [1.916, 8.303, 17.091], [0.354, 0.208, 19.461], [5.546, 3.543, 18.464], [1.807, 8.763, 14.837], [7.323, 3.37, 21.872], [3.82, 5.894, 21.682], [0.323, 5.886, 21.684], [7.032, 2.419, 19.109], [0.321, 3.36, 21.875], [3.819, 7.145, 23.268], [5.567, 0.605, 23.634], [2.068, 9.73, 22.159], [7.442, 0.255, 17.481], [0.32, 8.61, 21.866], [2.072, 5.853, 23.638], [5.571, 4.486, 22.163], [3.969, 5.282, 13.688], [3.684, 0.249, 19.258], [5.845, 5.983, 15.924], [5.569, 9.734, 22.165], [9.073, 4.484, 22.166], [7.47, 0.493, 19.503], [2.39, 7.227, 18.66], [5.34, 7.096, 19.142], [2.234, 3.386, 18.302], [5.588, 10.208, 19.881], [2.068, 3.042, 23.695], [5.4, 7.817, 12.932], [3.82, 3.368, 21.878], [9.41, 8.806, 14.528], [2.31, 4.491, 19.957], [3.639, 6.098, 19.604], [5.566, 4.765, 20.068], [9.068, 0.603, 23.632], [3.82, 8.617, 21.879], [0.319, 0.636, 21.681], [9.185, 5.357, 15.292], [8.834, 4.833, 20.018], [7.318, 5.896, 21.684], [7.943, 0.698, 14.651], [6.896, 1.611, 15.958], [9.07, 3.045, 23.692], [5.568, 5.855, 23.637], [4.134, 2.166, 18.627], [7.32, 1.899, 23.262], [7.213, 6.17, 19.546], [7.319, 8.617, 21.878], [2.068, 0.6, 23.631], [3.819, 1.895, 23.263], [7.393, 4.676, 15.842], [7.29, 4.833, 17.985], [2.386, 3.799, 16.174], [9.029, 9.741, 19.962], [3.919, 4.859, 17.947], [10.358, 6.97, 14.696], [6.952, 8.66, 15.727], [4.752, 2.93, 13.183], [0.048, 1.67, 14.729], [5.149, 0.956, 14.991], [0.216, 3.61, 15.555], [0.174, 7.376, 16.68], [0.455, 9.762, 17.657], [3.094, 7.454, 13.475], [8.648, 2.247, 13.135], [8.458, 2.972, 16.657], [0.448, 10.26, 14.476], [7.245, 9.355, 13.728], [5.482, 7.97, 17.092], [8.84, 8.838, 16.972], [1.386, 5.828, 13.713], [7.302, 2.434, 11.422], [2.077, 7.988, 11.584]]}, "structure_after_r2SCAN": {"cell_angstrom": [10.5, 10.5, 29.0], "elements": "O O O O O O Si O O O O Si O Si O O O O O O Si Si O O O Si O O Si Si O O Si O O O Si Si O O O Si O Si O Si O O O O O Si Si Si O O Si Si O Si O Si O Si O O O Si O O O Si O Hf Hf O O Hf O Hf Hf O O Hf O O Hf O O O O O Hf Hf Hf O O O O O O Hf O Hf O O O Hf O Hf O Hf Hf Hf O O Hf O O O O O O Hf O O O O O O O O Hf O O O Hf Hf O O Hf Hf O O O O In O O O O Gd O O Gd Gd O In Gd Gd Gd O O O", "tags": "01110010100100101010101110010100001011001011010001100111001001001101110112221122112222222111111122212222122211122111112121111222112112212122211111111111111111111111", "positions_angstrom": [[5.513, 0.102, 5.617], [9.768, 0.659, 9.933], [10.026, 6.42, 12.216], [6.119, 6.887, 10.387], [1.048, 9.253, 6.38], [4.401, 6.578, 8.505], [4.346, 3.417, 9.737], [0.268, 1.223, 5.576], [5.662, 0.634, 12.464], [9.171, 1.807, 7.562], [7.974, 6.078, 5.448], [4.586, 1.38, 13.479], [6.774, 4.021, 6.426], [9.333, 6.546, 8.189], [8.548, 0.156, 12.193], [2.059, 8.61, 8.694], [9.85, 8.757, 10.898], [5.366, 3.629, 8.508], [9.206, 6.529, 9.791], [2.837, 3.448, 9.067], [5.126, 7.675, 9.409], [8.251, 4.642, 6.226], [4.347, 4.488, 10.982], [7.825, 7.529, 12.067], [3.549, 9.654, 17.488], [6.03, 10.327, 8.631], [4.247, 4.987, 6.463], [6.512, 0.17, 10.103], [10.263, 1.562, 8.714], [2.546, 8.813, 10.255], [8.074, 7.434, 7.635], [4.642, 2.486, 6.208], [9.298, 1.867, 5.942], [9.106, 3.44, 5.504], [0.62, 0.244, 12.226], [2.879, 0.58, 6.116], [6.112, 1.419, 11.063], [0.553, 5.146, 12.399], [4.71, 0.629, 8.09], [7.489, 8.835, 5.521], [7.126, 3.315, 14.312], [4.408, 0.924, 6.5], [3.093, 0.794, 13.05], [2.101, 0.849, 11.754], [7.22, 0.104, 7.577], [4.824, 4.465, 12.549], [5.75, 8.758, 8.394], [9.016, 5.047, 7.615], [2.831, 7.26, 6.56], [1.916, 2.37, 11.308], [2.471, 10.428, 10.504], [1.318, 0.357, 6.496], [1.547, 7.996, 7.287], [1.573, 3.446, 10.137], [1.311, 4.831, 10.98], [10.261, 3.881, 12.952], [7.268, 7.373, 6.201], [4.265, 6.544, 6.883], [0.188, 3.794, 17.67], [5.257, 3.793, 6.895], [1.049, 0.831, 8.033], [6.3, 6.868, 11.994], [5.643, 7.14, 6.241], [7.098, 10.354, 5.965], [4.716, 2.014, 10.456], [4.136, 8.516, 10.329], [0.276, 7.023, 7.569], [9.786, 10.314, 11.289], [6.242, 5.321, 12.512], [0.247, 2.992, 9.34], [8.124, 0.929, 5.304], [9.206, 7.322, 11.182], [3.282, 7.054, 15.842], [0.19, 1.969, 23.031], [0.191, 7.224, 23.03], [5.443, 3.122, 23.453], [1.959, 9.879, 19.85], [3.914, 5.14, 15.702], [8.944, 8.373, 23.454], [8.942, 9.809, 21.926], [8.838, 3.501, 18.42], [5.486, 3.493, 16.244], [1.936, 8.371, 23.456], [7.19, 7.225, 23.034], [7.19, 0.72, 21.445], [3.69, 0.719, 21.443], [1.941, 4.558, 21.933], [5.441, 8.373, 23.462], [8.941, 5.931, 23.403], [1.678, 1.628, 18.724], [9.274, 1.744, 19.172], [7.586, 7.659, 18.135], [1.85, 8.407, 16.944], [0.237, 0.32, 19.257], [5.421, 3.627, 18.268], [1.774, 8.877, 14.75], [7.194, 3.446, 21.638], [3.691, 5.971, 21.448], [0.194, 5.962, 21.45], [6.904, 2.472, 18.818], [0.192, 3.436, 21.64], [3.69, 7.222, 23.034], [5.438, 0.682, 23.4], [1.94, 9.806, 21.924], [7.305, 0.293, 17.313], [0.191, 8.686, 21.631], [1.944, 5.929, 23.404], [5.442, 4.562, 21.928], [3.911, 5.332, 13.585], [3.553, 0.368, 19.093], [5.734, 6.068, 15.769], [5.44, 9.81, 21.93], [8.944, 4.56, 21.932], [7.349, 0.58, 19.309], [2.301, 7.334, 18.509], [5.233, 7.152, 18.983], [2.129, 3.47, 18.128], [5.461, 10.298, 19.668], [1.939, 3.118, 23.461], [5.376, 7.852, 12.874], [3.691, 3.444, 21.644], [9.379, 8.911, 14.392], [2.194, 4.584, 19.756], [3.53, 6.177, 19.414], [5.451, 4.822, 19.862], [8.94, 0.679, 23.398], [3.692, 8.693, 21.645], [0.19, 0.712, 21.446], [9.028, 5.479, 15.095], [8.711, 4.895, 19.807], [7.19, 5.972, 21.45], [7.886, 0.794, 14.58], [6.822, 1.704, 15.859], [8.941, 3.121, 23.458], [5.439, 5.931, 23.402], [4.013, 2.258, 18.438], [7.191, 1.976, 23.027], [7.092, 6.215, 19.356], [7.19, 8.693, 21.643], [1.939, 0.677, 23.396], [3.69, 1.972, 23.029], [7.266, 4.767, 15.658], [7.164, 4.9, 17.785], [2.318, 3.862, 16.04], [8.918, 9.824, 19.708], [3.815, 4.946, 17.778], [10.277, 7.06, 14.568], [6.92, 8.695, 15.597], [4.659, 2.962, 13.126], [-0.004, 1.786, 14.63], [5.081, 0.989, 14.943], [0.162, 3.764, 15.391], [0.128, 7.434, 16.556], [0.393, 9.908, 17.415], [3.073, 7.54, 13.418], [8.583, 2.336, 13.033], [8.359, 3.078, 16.464], [0.392, 10.37, 14.525], [7.19, 9.431, 13.623], [5.379, 8.098, 16.965], [8.771, 8.903, 16.879], [1.355, 5.841, 13.681], [7.214, 2.513, 11.31], [1.99, 8.011, 11.53]]}, "run_times": ["melt and quench of 2 cells with the learned potential PET-MAD, 64 runs (164 atoms): 2,525 to 8,018 s each on 4 vCPUs (AMD EPYC, Intel Xeon).", "r²SCAN relaxation in VASP, 128 runs (164 atoms): 1,011 to 12,956 s each on 16 vCPUs (AMD EPYC, Intel Xeon).", "HSE06 single point in VASP, 4 runs (164 atoms): 1,352 to 2,880 s each on 16 vCPUs (AMD EPYC)."]}